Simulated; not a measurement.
{"formula": "CoMnP2O7", "space_group": "P1", "property": "piezoelectric response", "method": {"name": "r²SCAN+U (U = 2.3 eV on Co and 1.7 eV on Mn), from the Berry phases and stresses of strained cells, the Born charges and the vibrations at Γ, at 0 K, with those charges from Berry phases, and with the electronic permittivity in HSE06, in its magnetic order", "program": "dft", "known_error": "In our tests of r²SCAN on three crystals like wurtzite, d₃₃ was 2 to 20% from the measured one, and a soft crystal's coefficients, or those whose electrons' and atoms' parts largely cancel, can be much further off; none of those tests was on a magnet."}, "notes": ["Perturbation theory here doesn't take r²SCAN with spin, so the electronic permittivity, on which k² and g rest in part, is HSE06's. In our tests HSE06's electronic permittivity was 5% below the measured one in MnO, and 7 to 25% below PBEsol+U's in four oxides.", "The coefficients are the independent ones of one domain, in Voigt's notation, with x along a and y in the plane of a and b. e is for a held strain, and d for a free crystal. Both change sign in the inverted crystal.", "The remaining notes are on the crystal's structure and ground state.", "In our tests on oxides, the gap in r²SCAN with a U missed measured ones by 0.5 eV on average, and was about as often too wide as too narrow.", "r²SCAN+U can choose the wrong magnetic order, or give one to a crystal that really has none.", "With a U, an order of the d orbitals can distort a crystal far more than it really does."], "values": {"largest_longitudinal_e_C_per_m2": 0.65, "largest_longitudinal_d_pC_per_N": 10.2, "largest_shear_d_pC_per_N": 19.8, "size_of_hydrostatic_d_pC_per_N": 2.2, "largest_longitudinal_g_mV_m_per_N": 101, "largest_thickness_coupling_k2_percent": 2.2, "largest_shear_thickness_coupling_k2_percent": 10.1, "largest_clamped_film_e31f_C_per_m2": 1.26, "largest_harvesting_figure_GPa": 14.2, "e_C_per_m2": {"e11": 0.17, "e12": -0.38, "e13": 0.5, "e14": 0.01, "e15": -0.02, "e16": -0.29, "e21": -0.19, "e22": 0.07, "e23": -0.32, "e24": -0.01, "e25": 0.12, "e26": 0.04, "e31": 0.0, "e32": 0.47, "e33": -0.49, "e34": 0.08, "e35": 0.08, "e36": 0.13}, "d_pC_per_N": {"d11": 1.0, "d12": -6.5, "d13": 7.0, "d14": -2.3, "d15": -2.3, "d16": -3.4, "d21": -0.8, "d22": 2.9, "d23": -3.6, "d24": 1.2, "d25": 2.7, "d26": 0.6, "d31": 0.2, "d32": 7.2, "d33": -8.2, "d34": 3.9, "d35": 3.4, "d36": 1.4}}, "structure": {"cell": {"a": 4.523, "b": 5.331, "c": 5.371, "alpha": 104.15, "beta": 97.62, "gamma": 97.77}, "sites": [["Co", "1a", 0, 0, 0], ["Mn", "1a", 0.0083, 0.3798, 0.6178], ["P", "1a", 0.411, 0.9018, 0.5361], ["P", "1a", 0.5932, 0.4679, 0.1055], ["O", "1a", 0.2167, 0.7808, 0.7037], ["O", "1a", 0.2377, 0.0511, 0.3769], ["O", "1a", 0.2931, 0.315, 0.9415], ["O", "1a", 0.4991, 0.6512, 0.3523], ["O", "1a", 0.7135, 0.0638, 0.6866], ["O", "1a", 0.7689, 0.6305, 0.96], ["O", "1a", 0.7861, 0.2983, 0.2243]], "relaxed_in": "r²SCAN+U (U = 2.3 eV on Co and 1.7 eV on Mn)", "starting_structure": "a calculated one from the Open Quantum Materials Database"}, "ground_state": {"method": "r²SCAN+U", "program": "dft", "energy_above_hull_meV_per_atom": 2, "magnetic_order": "antiferromagnetic"}, "notes_on_the_results": {"notes": ["Elastic constants, with the atoms free and no field: C₁₁ = 191, C₁₂ = 106, C₁₃ = 98.6, C₂₂ = 190, C₂₃ = 119, C₃₃ = 185, C₄₄ = 67.7, C₅₅ = 69.9 and C₆₆ = 72.2 GPa, among others.", "The longitudinal e is largest in size along (x, y, z) = (−0.41, 0.15, 0.90), at −0.65 C/m². Of that, −0.10 comes from the electrons with the atoms held, and −0.55 from the atoms' shifts, to which the vibration at 96 cm⁻¹ (67% Mn and 22% O, by kinetic energy) gives −0.45.", "A plate's most nearly longitudinal thickness vibration has a coupling k² of up to 2.2%, with the plate's normal along (x, y, z) = (−0.28, −0.03, 0.96). Along it, the static permittivity with the cell held is 10.2, and the stiffness against stretching is 169 GPa. A shear thickness vibration's k² is up to 10.1%, with the normal along (x, y, z) = (−0.14, 0.57, 0.81). Its motion is along (x, y, z) = (0.13, 0.79, −0.59), with an e of 0.56 C/m² in size and a stiffness at zero field of 30.1 GPa. The static permittivity along that normal is 10.6.", "In a film that its substrate holds in the plane, the transverse coefficient e₃₁,f, which is the charge on its faces for a stretch in the plane, is up to 1.26 C/m² in size, with the film's normal along (x, y, z) = (−0.51, 0.23, 0.83). With that normal, e₃₁,f is +1.26 C/m² for a stretch along (x, y, z) = (0.43, 0.90, 0.01), against +0.01 for one across that. Of the +1.26, +0.16 comes from the electrons with the atoms held, and +1.10 from the atoms' shifts, to which the vibration at 96 cm⁻¹ (67% Mn and 22% O, by kinetic energy) gives +1.02. The harvesting figure e₃₁,f²/ε is up to 14.2 GPa, with the normal along (x, y, z) = (−0.44, 0.19, 0.88), where e₃₁,f is 1.24 C/m² in size and the film's relative permittivity is 12.3.", "In size, the largest longitudinal d is 10.2 pC/N, along (x, y, z) = (−0.35, 0.00, 0.94). The largest voltage coefficient g of a plate with electrodes on its faces, which is d over the free crystal's permittivity, both along its normal, is 101 mV m/N, along (x, y, z) = (−0.16, −0.08, 0.98). The largest shear coefficient of any cut is 19.8 pC/N in size, with the field along (x, y, z) = (−0.33, 0.59, 0.74), and the shear in a plane that contains the field. The hydrostatic coefficient, which is the polarisation that an equal pressure on all sides gives, is 2.2 pC/N in size.", "For comparison, the crystal was relaxed again and calculated wholly in PBEsol, with a U of 3.32 eV on Co and 3.9 eV on Mn. Its volume there is 0.2% smaller. Its gap on the k-mesh is then 2.84 eV. That gives a largest longitudinal e of 0.69 C/m² and d of 13.0 pC/N. That relaxation, and any run in PBEsol with phonons or Berry phases, count in this record's times, but not in its values.", "The remaining notes are on the crystal's structure and ground state.", "The crystal's structure is within 0.1 Å of space group C2.", "The crystal's relaxation began in space group C2 with 11 atoms in the primitive cell, and didn't keep that symmetry."]}, "run_times": {"this_property": ["r²SCAN+U finite-difference Γ-point phonons with their ground state (22 atoms, 48 k-points, spin-polarised): 28 min on 16 vCPUs (Intel Xeon).", "r²SCAN+U single point with Berry-phase polarisation, 80 runs (22 atoms, spin-polarised): from 14 s (60 k-points) to 46 s (80 k-points) on 16 vCPUs, summing to 37 min.", "HSE06 single point (22 atoms, 12 k-points, spin-polarised): 5.2 min on 16 vCPUs (AMD EPYC).", "HSE06 DFPT permittivity and Born charges with their ground state (22 atoms, 12 k-points, further k-points of its own for the field's response, spin-polarised): 7.9 min on 16 vCPUs (AMD EPYC).", "PBEsol+U single point, 3 runs (22 atoms, spin-polarised): from 12 s (48 k-points) to 32 s (168 k-points) on 16 vCPUs (AMD EPYC), summing to 57 s.", "PBEsol+U single point, 2 runs (22 atoms, 24 k-points, spin-polarised, light settings): 16 to 17 s each on 4 vCPUs (AMD EPYC).", "PBEsol+U search for the lowest filling of the orbitals, 2 runs (22 atoms, 12 k-points, spin-polarised, light settings): 19 to 70 s each on 4 vCPUs (AMD EPYC).", "PBEsol+U relaxation (22 atoms, 48 k-points, spin-polarised, 8 steps): 27 s on 16 vCPUs (AMD EPYC).", "PBEsol+U single point with band energies, 2 runs (22 atoms, 168 k-points, spin-polarised): 31 s (bands at 29 k-points) and 52 s (bands at 156 k-points) on 16 vCPUs (AMD EPYC).", "PBEsol+U DFPT Γ-point phonons, permittivity and Born charges with their ground state (22 atoms, 60 k-points, spin-polarised): 91 min on 16 vCPUs (AMD EPYC).", "PBEsol+U single point with Berry-phase polarisation, 13 runs (22 atoms, 80 k-points, spin-polarised): 18 to 21 s each on 16 vCPUs, summing to 4.2 min.", "Together these used 47 vCPU-hours."]}}